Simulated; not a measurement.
{"formula": "InTiNbO6", "space_group": "P-31c", "property": "phonon spectrum", "method": {"name": "harmonic phonons by finite displacements in r²SCAN", "program": "Our DFT code for the forces and phonopy 4.13 for the interpolation, with our own scripts for the force constants and sums", "known_error": "In our tests of r²SCAN, 11 of 136 crystals with a measured structure had an imaginary mode, and in 7 crystals whose lowest mode was at 20i to 73i cm⁻¹, VASP's lay within 9 cm⁻¹ of it."}, "notes": ["The force constants are from frozen waves at 4 distinct wavevectors, on a superlattice that is at least 10 Å across.", "The LO–TO splitting is from Born charges and ε∞ found by perturbation theory in our DFT code with r²SCAN.", "The optical frequencies at Γ are without the shift of the longitudinal modes.", "The zone's boundary is listed only where a wave doubles the cell.", "The dispersion's lines are in the reciprocal axes of the conventional cell, and run from Γ up to the wave that doubles the primitive cell. A point with * is interpolated, which is least sure for the lowest branches, and can make a real mode imaginary. At ζ = 0 the longitudinal modes have their shift for that direction.", "A negative frequency is an imaginary one.", "The remaining notes are on the crystal's structure and ground state.", "In a wide-gap oxide of Ti, V, Nb, Ta, Mo or W, the gap in r²SCAN is typically 0 to 15% below the measured edge of absorption, by our tests."], "caution": "Some of these results are doubtful; see the notes after them.", "values": {"has_imaginary_modes": true, "most_imaginary_frequency_cm-1": -80, "most_imaginary_at": "Γ", "highest_frequency_cm-1": 752, "optical_frequencies_at_gamma_cm-1": [-80, -66, 120, 120, 138, 138, 163, 177, 194, 194, 198, 207, 207, 214, 214, 227, 227, 264, 264, 321, 346, 371, 384, 384, 387, 387, 399, 409, 409, 409, 423, 433, 433, 451, 451, 463, 463, 514, 514, 537, 562, 562, 578, 578, 618, 618, 657, 660, 735, 735, 740], "highest_longitudinal_frequency_at_gamma_cm-1": 748, "frequencies_at_zone_boundary_cm-1": {"A": [-72, -72, 67, 67, 67, 67, 109, 109, 177, 177, 177, 177, 209, 209, 209, 209, 220, 220, 244, 244, 244, 244, 329, 329, 385, 385, 385, 385, 389, 389, 418, 418, 424, 424, 424, 424, 457, 457, 457, 457, 531, 531, 531, 531, 605, 605, 605, 605, 659, 659, 731, 731, 739, 739], "M": [50, 55, 72, 100, 119, 133, 134, 136, 150, 156, 171, 186, 208, 217, 234, 240, 244, 252, 257, 266, 299, 313, 315, 331, 337, 340, 365, 375, 379, 397, 405, 411, 424, 432, 449, 453, 461, 463, 478, 492, 538, 540, 550, 558, 564, 598, 612, 622, 670, 679, 696, 720, 742, 746], "L": [53, 53, 91, 91, 110, 110, 142, 142, 162, 162, 171, 171, 223, 223, 226, 226, 246, 246, 269, 269, 307, 307, 318, 318, 336, 336, 369, 369, 395, 395, 405, 405, 427, 427, 451, 451, 464, 464, 482, 482, 537, 537, 557, 557, 594, 594, 606, 606, 676, 676, 707, 707, 743, 743]}, "dispersion_cm-1": {"(ζ, 0, 0)": {"ζ = 0": [-80, -66, 0, 0, 0, 120, 120, 138, 139, 163, 177, 194, 198, 199, 207, 214, 214, 224, 227, 264, 264, 321, 346, 360, 371, 384, 387, 387, 392, 399, 409, 409, 423, 433, 433, 451, 451, 463, 463, 514, 514, 537, 544, 562, 578, 578, 615, 618, 657, 660, 735, 735, 740, 748], "ζ = 1/4*": [-29, 47, 67, 78, 99, 115, 134, 137, 140, 158, 174, 176, 190, 194, 206, 211, 232, 250, 263, 279, 304, 317, 332, 348, 361, 370, 375, 381, 392, 393, 395, 409, 431, 434, 441, 451, 454, 463, 465, 507, 528, 528, 544, 554, 573, 604, 606, 610, 665, 674, 718, 729, 734, 752], "ζ = 1/2": [50, 55, 72, 100, 119, 133, 134, 136, 150, 156, 171, 186, 208, 217, 234, 240, 244, 252, 257, 266, 299, 313, 315, 331, 337, 340, 365, 375, 379, 397, 405, 411, 424, 432, 449, 453, 461, 463, 478, 492, 538, 540, 550, 558, 564, 598, 612, 622, 670, 679, 696, 720, 742, 746]}, "(ζ, ζ, 0)": {"ζ = 0": [-80, -66, 0, 0, 0, 120, 120, 138, 139, 163, 177, 194, 198, 199, 207, 214, 214, 224, 227, 264, 264, 321, 346, 360, 371, 384, 387, 387, 392, 399, 409, 409, 423, 433, 433, 451, 451, 463, 463, 514, 514, 537, 544, 562, 578, 578, 615, 618, 657, 660, 735, 735, 740, 748], "ζ = 1/3*": [67, 86, 92, 92, 118, 118, 146, 147, 147, 153, 183, 183, 226, 248, 251, 251, 255, 255, 284, 284, 297, 297, 312, 312, 333, 333, 341, 342, 376, 378, 408, 410, 431, 431, 448, 448, 460, 460, 487, 487, 517, 517, 570, 571, 571, 597, 617, 617, 679, 679, 693, 719, 745, 745], "ζ = 1/2": [50, 55, 72, 100, 119, 133, 134, 136, 150, 156, 171, 186, 208, 217, 234, 240, 244, 252, 257, 266, 299, 313, 315, 331, 337, 340, 365, 375, 379, 397, 405, 411, 424, 432, 449, 453, 461, 463, 478, 492, 538, 540, 550, 558, 564, 598, 612, 622, 670, 679, 696, 720, 742, 746]}, "(0, 0, ζ)": {"ζ = 0": [-80, -64, 0, 0, 0, 120, 120, 138, 138, 177, 194, 194, 199, 207, 207, 214, 214, 221, 227, 227, 264, 264, 321, 346, 371, 384, 384, 387, 387, 399, 409, 409, 409, 428, 433, 433, 451, 451, 463, 463, 514, 514, 562, 562, 578, 578, 618, 618, 657, 660, 730, 735, 735, 740], "ζ = 1/4*": [-78, -66, 34, 34, 56, 98, 98, 152, 157, 157, 190, 190, 207, 207, 211, 212, 212, 222, 232, 232, 258, 258, 323, 339, 378, 384, 384, 386, 386, 396, 412, 414, 414, 425, 431, 431, 452, 452, 461, 461, 519, 519, 548, 548, 591, 591, 615, 615, 657, 660, 730, 733, 737, 740], "ζ = 1/2": [-72, -72, 67, 67, 67, 67, 109, 109, 177, 177, 177, 177, 209, 209, 209, 209, 220, 220, 244, 244, 244, 244, 329, 329, 385, 385, 385, 385, 389, 389, 418, 418, 424, 424, 424, 424, 457, 457, 457, 457, 531, 531, 531, 531, 605, 605, 605, 605, 659, 659, 731, 731, 739, 739]}}, "density_of_states": {"bin_width_cm-1": 40, "percent_of_modes": [0, 4, 6, 7, 7, 6, 7, 5, 6, 9, 7, 9, 3, 6, 5, 4, 4, 2, 5], "percent_imaginary": 0.7}, "mean_frequency_cm-1": null, "zero_point_energy_meV_per_atom": null, "vibrational_entropy_J_per_K_mol_atoms": null, "isochoric_heat_capacity_J_per_K_mol_atoms": null}, "structure": {"cell": {"a": 5.138, "c": 9.151}, "sites": [["In", "2b", 0, 0, 0], ["Ti", "2c", "1/3", "2/3", 0.25], ["Nb", "2d", "2/3", "1/3", 0.25], ["O", "12i", 0.0037, 0.3544, 0.1351]], "relaxed_in": "r²SCAN", "starting_structure": "a calculated one from the Alexandria database"}, "ground_state": {"method": "r²SCAN", "program": "our DFT code", "energy_above_hull_meV_per_atom": 43, "magnetic_order": "none"}, "notes_on_the_results": {"notes": ["There are imaginary modes at 2 of the 4 wavevectors that were calculated. The lowest calculated mode is 80i cm⁻¹ at Γ. It has 55% of its kinetic energy on Nb and 45% on Ti, and moves the atoms mostly along c. Ti moves furthest. So the crystal would distort at 0 K, unless zero-point motion prevents it. Heat can make such a structure stable, which harmonic phonons can't show.", "The sums over the modes don't count as values, since they need every mode to be real. With every imaginary mode, which is 0.7% of all, taken as a real one of the same size, the sums over the zone give a mean frequency of 372 cm⁻¹, a zero-point energy of 69.2 meV per atom, and at 298 K an entropy of 18.7 and a heat capacity of 18.7 J/(K·mol of atoms). The lowest gap in the spectrum runs from 622 to 657 cm⁻¹."]}, "run_times": {"this_property": ["Our DFT code, r²SCAN single point (18 atoms, 96 k-points): 15 s on 4 vCPUs (AMD EPYC).", "Our DFT code, r²SCAN single point, 47 runs: from 9 s (18 atoms, 96 k-points) to 28 s (36 atoms, 48 k-points) on 16 vCPUs (AMD EPYC), summing to 15 min.", "Our DFT code, r²SCAN DFPT permittivity and Born charges with their ground state (18 atoms, 48 k-points, further k-points of its own for the field's response): 14 s on 16 vCPUs (AMD EPYC).", "phonopy, phonon spectrum and thermal properties from given force constants (18 atoms): 6 s on 4 vCPUs (AMD EPYC).", "phonopy, phonon density of states from given force constants (18 atoms): 3 s on 4 vCPUs (AMD EPYC).", "phonopy, phonon dispersion from given force constants (18 atoms): 2 s on 4 vCPUs (AMD EPYC).", "Together these used 4.2 vCPU-hours."]}}